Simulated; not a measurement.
{"formula": "Li2BeCl4", "space_group": "Pnma", "property": "orbital make-up of the electronic states", "method": {"name": "r²SCAN, with Löwdin's projections of the states", "program": "our DFT code", "known_error": "In our tests on 61 crystals, our DFT code and VASP agreed within 0.05 eV on a centre and 1 point on a share nine times in ten, but another choice of orbitals often changes a share by 10 to 60% of itself, and typically moves a centre by 0.1 eV, or by 0.3 for an early metal's d and 0.7 for a metal's p."}, "notes": ["Our DFT code projects the states on free atoms' orbitals, made orthogonal by Löwdin's method, and our own script averages over energy, so counts and shares are approximate.", "A shell's centre is the mean energy of the middle 80% of its filled states, over all its element's atoms, and its marks are the means around their 10% and 90% points. Its count includes its share of the bonds, so a formally empty shell has one too.", "Energies are from the valence-band top, and states are counted down to −17 eV. A shell may have gaps between its marks, so its centre is a mean and needn't be a level. Weight in a distant band can pull a mark far out, and the centre too.", "The shares of the highest filled and the lowest empty state are means over any states that are degenerate with them. Those within 0.3 eV can differ, since a flatter band nearby can outweigh that state.", "The remaining notes are on the crystal's structure and ground state.", "The gap of a halide in r²SCAN is typically 25 to 35% too narrow, by our tests."], "caution": "Some of these results are doubtful; see the notes after them.", "values": {"filled_shells": {"Cl 3p": {"electrons_per_atom": 5.5, "centre_eV": -1.39, "lower_mark_eV": -3.2, "upper_mark_eV": -0.3}}, "shares_within_0.3_eV_of_the_valence_band_top_percent": {"Cl 3p": 99, "the rest": 1}, "shares_within_0.3_eV_of_the_conduction_band_bottom_percent": {"Cl 3p": 3, "the rest": 97}, "shares_of_the_highest_filled_state_percent": {"Cl 3p": 100}, "shares_of_the_lowest_empty_state_percent": {"Cl 3p": 1, "the rest": 99}}, "structure": {"cell": {"a": 12.469, "b": 7.301, "c": 5.792}, "sites": [["Li", "4a", 0, 0, 0], ["Li", "4c", 0.2317, 0.25, 0.4904], ["Be", "4c", 0.4114, 0.25, 0.8967], ["Cl", "4c", 0.0633, 0.25, 0.7389], ["Cl", "4c", 0.4096, 0.25, 0.2426], ["Cl", "8d", 0.1633, 0.5269, 0.2571]], "relaxed_in": "r²SCAN", "starting_structure": "a calculated one from the Materials Cloud three-dimensional crystals database, as copied in the data set Massive Atomic Diversity"}, "ground_state": {"method": "r²SCAN", "program": "our DFT code", "energy_above_hull_meV_per_atom": 0, "magnetic_order": "none"}, "notes_on_the_results": {"notes": ["The rest of the states lies in shells that aren't named, such as most elements' outer s, or in no orbital, as between the atoms. At the conduction-band bottom it is so large that the named shells are a poor description. Most metals' empty p shells aren't projected on, so their neighbours' counts and shares take in part of that weight."]}, "run_times": {"this_property": ["Our DFT code, r²SCAN single point with density of states (28 atoms, 60 k-points, 400-point k-mesh for the density of states): 34 s on 16 vCPUs (AMD EPYC)."]}}